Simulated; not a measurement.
{"formula": "Fe3CoSi4", "space_group": "R3", "property": "surface energy and work function", "of": {"face": "(0 1 -1 2)", "terminations": ["half a plane of Si, with Si at 0.37 Å, FeSi at 0.96 Å and Fe at 1.65 Å beneath it as cut", "half a plane of Si, with FeSi at 0.61 Å and Co at 1.28 Å beneath it as cut"]}, "method": {"name": "r²SCAN on a slab", "program": "dft", "known_error": "In our r²SCAN tests on four faces of Fe and Ni, work functions were 0.25 to 1.0 eV too low, and Fe's mean surface energy matched measurement; other magnets' are untested."}, "notes": ["The slab was started in the crystal's magnetic order, and no other was tried at the face.", "The surface stress is rough: in our test on one face of a metal, it went from 0.8 to 1.9 N/m with the mesh and the thickness.", "The moments are sizes, for each element's outermost atoms, however deep those lie. Each is within a sphere whose radius is about 0.4 of its atom's shortest bond, so a change in that bond at the face changes the value by that alone.", "The cut leaves half of one plane on each side, and a face that ends in a whole plane can have very different values.", "The cut breaks 29.0 Fe–Si (2.27 to 2.47 Å), 9.0 Co–Si (2.26 to 2.45 Å), 7.2 Fe–Co (2.71 to 2.72 Å) and 7.2 Fe–Fe (2.72 Å) bonds per nm², for the two new faces together.", "The slab's two sides differ, so its energy and stress are their means, and any pair of numbers is in the order of the terminations.", "The slab is bare and stoichiometric. A learned potential (PET-OMat) chose its cut and starting positions, from which r²SCAN relaxed it, with its middle held. A reconstruction may have been missed, and no other thickness was tried.", "The remaining notes are on the crystal's structure and ground state.", "r²SCAN can give a metal moments that are too large, or that the real one lacks, and can choose the wrong order."], "structure": {"cell": {"a": 6.25, "c": 7.657}, "sites": [["Fe", "9b", 0.0186, 0.7603, 0], ["Co", "3a", 0, 0, 0.5208], ["Si", "3a", 0, 0, 0.2261], ["Si", "9b", 0.1032, 0.3931, 0.4307]], "relaxed_in": "r²SCAN", "starting_structure": "a calculated one from the Open Quantum Materials Database", "slab": {"atoms": 64, "thickness_A": 12.5, "surface_cell": {"a": 4.42, "b": 12.5, "gamma": 90.0}}}, "values": {"mean_surface_energy_J_per_m2": 2.23, "work_function_eV": [4.84, 4.68], "mean_tensile_surface_stress_averaged_over_directions_N_per_m": 1.6, "outer_atoms_move_out_from_slab_middle_A": [{"Si": -0.1}, {"Si": 0.09}], "moment_within_spheres_of_topmost_atoms_μB": [{"Fe": {"least": 1.68, "greatest": 2.37}, "Co": {"least": 0.06, "greatest": 0.59}}, {"Fe": {"least": 2.38, "greatest": 2.8}, "Co": 0.18}], "their_moment_within_spheres_in_the_crystal_μB": [{"Fe": 1.14, "Co": 0.32}, {"Fe": 1.14, "Co": 0.32}]}, "ground_state": {"method": "r²SCAN", "program": "dft", "energy_above_hull_meV_per_atom": 0, "magnetic_order": "ferromagnetic"}, "notes_on_the_results": {"notes": ["Another cut of this face gives 2.16 J/m², as the mean of its two sides."]}, "run_times": {"this_property": ["The learned potential PET-OMat, first guess at the structure, which DFT may not use (8 atoms): 11 s on 4 vCPUs (AMD EPYC).", "The learned potential PET-OMat, screening and relaxations of candidate slabs, 3 runs (at most 96 atoms): from 65 s (1 face) to 4.0 min (12 faces) on 16 vCPUs (AMD EPYC), summing to 6.4 min.", "r²SCAN relaxation in a fixed cell, 5 runs (spin-polarised, cell with vacuum): from 1.9 min (24 atoms, 81 k-points, 6 steps) to 7.1 min (32 atoms, 54 k-points, 14 steps) on 16 vCPUs (AMD EPYC), summing to 20 min.", "r²SCAN single point, 9 runs (spin-polarised): from 69 s (8 atoms, 2,457 k-points) to 6.5 min (64 atoms, 65 k-points, cell with vacuum) on 16 vCPUs (AMD EPYC), summing to 25 min.", "Together these used 14 vCPU-hours.", "These runs were for 5 cuts of its faces together."]}}